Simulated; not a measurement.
{"step": "SiN(CH3)2* + H* → HN(CH3)2* + Si*", "face": "Ti₅Si₃(0001)", "about": "Part of a network of reactions for the thermal atomic layer deposition of Ti5Si3 on itself. The slab was cut from the crystal at rev-vdW-DF2's lattice (a = 7.444, c = 5.105 Å), and is 7.7 Å thick, with its lowest 53% of atoms held and Si and Ti outermost. In rev-vdW-DF2 it had the lowest surface energy of 13 endings of 3 low-index faces that aren't polar, each in its smallest cell, at chemical potentials midway between those of the film's equilibria with its two neighbouring solids. It's a magnet in rev-vdW-DF2, with up to 0.3 μB on an atom, and the learned potentials that proposed its structures take no spin. In rev-vdW-DF2's tests of this slab with Cl, CO and an adatom, a finer k-mesh than the energies' moved an energy of adsorption by up to 0.005 eV (0.2%), and more held layers by 0.08 eV (3.8%), where the percentages are of those energies' mean size. The moments lie in the slab's held underside, and the calculated crystal has none. They vary by a few μB a cell with the method and the k-mesh, at little cost in energy. r²SCAN+rVV10 would make the clean slab a stronger magnet, and 10 meV an atom lower than without spin, but that state isn't used.", "method": "Plane-wave PAW DFT in our DFT code. rev-vdW-DF2 made the structures and vibrations, from starts that learned potentials proposed, and r²SCAN+rVV10, optB88-vdW and RPBE are single points on those structures. optB88-vdW is close kin to rev-vdW-DF2, so their agreement shows little, and RPBE has no dispersion, so it binds large fragments too weakly. A star marks what is adsorbed. Each fragment is alone in its cell on a clean face, where a film that grows is crowded and rough. Energies are electronic, with no zero-point energy unless they say so. The slab is Ti54Si36, with its lowest 48 atoms held, in a cell of 1.44 nm² by 25 Å, with a dipole correction. Its k-mesh is 2×2 shifted for structures and 3×3 shifted for energies, which are extrapolated from a Gaussian smearing of 0.2 eV. Each energy had a search for lower electronic states. rev-vdW-DF2's also tested for a magnet, and the other methods have spin only where it found one. Wavenumbers are with the slab held still, so by the reduced mass the stretch of a bond to one of its atoms is too low, by up to about half where that atom is much the lighter. Reactants and products are each at their lowest found, and apart, from runs that aren't among those timed here. Atoms count as bonded within 1.22 times the sum of their covalent radii plus 0.1 Å, and hollows of different stacking aren't told apart.", "search": "The learned potential PET-MAD began 18 scans and 40 guesses with the bonds half made, and refined the lowest. Another learned potential climbed from 32 copies of the lowest tops. DFT tried 1 of the lowest paths, and a lower one may exist. Moves between sites and conformers are taken to be faster than the step. One calculator jumped between all these structures, which is the likely cause of any warning on its trajectory's energy.", "known_errors": ["Against 15 barriers of small molecules on Ru, Rh, Ir and NiAl, derived from measurements (three are those of functionals that match molecular beams, one of them RPBE), the mean absolute error was 0.41 eV (46% of the mean size) in rev-vdW-DF2, 0.50 (55%) in r²SCAN+rVV10, 0.35 (39%) in optB88-vdW and 0.16 (18%) in RPBE. On average rev-vdW-DF2 put the 7 from the gas 0.56 eV (77%) too low, the 5 splittings on the surface 0.29 eV (31%) too low and the 3 recombinations 0.28 eV (22%) too high. In rev-vdW-DF2, 29 differences between them of over 0.2 eV (0.87 on average) were 58% off, and 86% had the right sign. So rev-vdW-DF2 missed our pass mark (0.2 eV and 25%, with differences under 50% off and 85% right in sign). RPBE met it. Trends between faces are barely tested. No measured case had a halogen, a precursor or a large ligand, or was on Mo or a silicide.", "A random 162 steps were searched again on PET-MAD alone, about three times as hard and from another seed. In rev-vdW-DF2 its top was over 0.1 eV lower (about 14% of a typical barrier) in 24, and that much higher in 11. Only 10 of the lower ones were converged saddles that lead to the products, and those were at most 0.5 eV lower.", "As a test of the program alone, VASP made r²SCAN+rVV10 single points on the same structures for 1099 steps of smaller fragments without spin. Its barriers differed from our DFT code's by a mean 0.004 eV (0.6% of their mean size), and by at most 0.03."], "outcome": "The top is a saddle that was converged on DFT's forces, with a negative curvature along its mode. DFT relaxations from its two sides gave the structures before and after it. Those could stop at 0.05 eV/Å, so either may be a shelf and no true minimum. It's the highest point of a path of several stages, not all of which DFT followed.", "top_above_the_reactants_eV": {"rev-vdW-DF2": 2.37, "r²SCAN+rVV10": 2.53, "optB88-vdW": 2.41, "RPBE": 2.33, "range": "0.20 eV, 8% of their mean size (0.16 eV without RPBE)"}, "reaction_energy_eV": {"rev-vdW-DF2": 1.32, "r²SCAN+rVV10": 1.33, "optB88-vdW": 1.3, "RPBE": 1.07, "range": "0.26 eV, 21% of their mean size (0.03 eV without RPBE)", "signs": "agree"}, "rates": {"about": "By transition-state theory, at kT/h over the highest in free energy of the top and the two sides, with no tunnelling, diffusion or count of equivalent paths. Where two fragments meet, a constant is per site, and is to be multiplied by both coverages. The adsorbate's atoms vibrate harmonically on a rigid slab, with imaginary modes and those under 50 cm⁻¹ raised to that, which understates the entropy of what is loosely bound.", "°C": [200, 300, 400], "forward": {"rev-vdW-DF2_zero_point_change_to_the_top_eV": -0.05, "rev-vdW-DF2_prefactor_over_the_top_at_300_°C_per_s": "1.5e+13", "log10_rate_constant_per_s": {"rev-vdW-DF2": [-11.6, -7.2, -4.1], "r²SCAN+rVV10": [-13.4, -8.7, -5.4], "optB88-vdW": [-12.0, -7.6, -4.4], "RPBE": [-11.2, -6.9, -3.9], "range": [2.2, 1.8, 1.5], "range_without_RPBE": [1.8, 1.5, 1.3]}}, "backward": {"rev-vdW-DF2_zero_point_change_to_the_top_eV": -0.18, "rev-vdW-DF2_prefactor_over_the_top_at_300_°C_per_s": "3.8e+12", "log10_rate_constant_per_s": {"rev-vdW-DF2": [3.4, 5.0, 6.2], "r²SCAN+rVV10": [1.7, 3.7, 5.0], "optB88-vdW": [2.7, 4.4, 5.7], "RPBE": [1.0, 3.1, 4.5], "range": [2.4, 1.9, 1.7], "range_without_RPBE": [1.7, 1.3, 1.2]}}}, "in_rev-vdW-DF2": {"apart": {"SiN(CH3)2*": "N to 1 Ti; Si to 1 Si and 3 Ti", "H*": "H to 3 Ti", "HN(CH3)2*": "N to 1 Ti", "Si*": "Si to 1 Si and 3 Ti"}, "along_the_path": {"before": {"eV_against_the_top_on_the_structures_mesh": -0.61, "parting_N5–Si10_Å": 1.82, "forming_N5–H11_Å": 2.23, "bonded": "N to 1 Ti; Si to 3 Ti; H to 1 Si and 1 Ti"}, "top": {"eV_against_the_top_on_the_structures_mesh": 0.0, "parting_N5–Si10_Å": 1.94, "forming_N5–H11_Å": 1.37, "bonded": "N to 1 Ti; Si to 3 Ti; H to 1 Ti"}, "after": {"eV_against_the_top_on_the_structures_mesh": -0.34, "parting_N5–Si10_Å": 2.08, "forming_N5–H11_Å": 1.05, "bonded": "Si to 3 Ti"}}, "at_the_top": {"bonds_to_the_slab_Å": {"N5–Ti(s)": [2.41], "Si10–Ti(s)": [2.53, 2.58, 2.58], "H11–Ti(s)": [1.89]}, "own_bonds_Å": {"C1–N5": 1.49, "N5–C6": 1.49, "N5–Si10": 1.94}, "bader_charge_e": -0.66, "bader_charges_e": {"C1": 0.28, "N5": -1.22, "C6": 0.28, "Si10": -0.17}, "work_function_eV": {"clean": 4.54, "with_it": 4.03}, "d_band_centre_of_the_bonded_atoms_when_clean_eV": 0.95, "moment_of_the_cell_μB": {"clean": 2.07, "with_it": 2.76}, "largest_move_of_a_slab_atom_Å": 0.16, "wavenumbers_cm-1": "1105i 82 104 120 158 180 187 219 259 300 334 451 518 850 869 986 1078 1113 1125 1190 1381 1410 1420 1420 1437 1440 1494 2932 2935 3009 3009 3039 3040", "structure_Å": "C1 0.00 0.00 2.99; H2 -0.90 0.39 2.49; H3 -0.07 -1.10 3.04; H4 0.08 0.42 4.00; N5 1.21 0.38 2.21; C6 2.43 0.00 2.99; H7 3.32 0.38 2.49; H8 2.49 -1.10 3.05; H9 2.36 0.42 4.00; Si10 1.22 2.23 1.62; H11 1.21 -0.66 1.32; Ti(s) 1.21 0.47 -0.20; Ti(s) -0.36 3.25 -0.14; Ti(s) 2.79 3.25 -0.14"}}, "doubts": ["Some of these results are doubtful; see the notes after them."], "notes_on_the_results": {"doubts": ["SiN(CH3)2* has no spin in r²SCAN+rVV10, which would make the slab a stronger magnet. Its energy includes rev-vdW-DF2's change with spin less the clean slab's, of -0.01 eV.", "SiN(CH3)2* had the program's warning on its electronic state: unconfirmed state.", "H* has no spin in r²SCAN+rVV10, which would make the slab a stronger magnet. Its energy includes rev-vdW-DF2's change with spin less the clean slab's, of -0.03 eV.", "H* had the program's warning on its electronic state: changed order, unconfirmed state.", "HN(CH3)2* has no spin in r²SCAN+rVV10, which would make the slab a stronger magnet. Its energy includes rev-vdW-DF2's change with spin less the clean slab's, of -0.02 eV.", "HN(CH3)2* had the program's warning on its electronic state: unconfirmed state.", "Si* has no spin in r²SCAN+rVV10, which would make the slab a stronger magnet. Its energy includes rev-vdW-DF2's change with spin less the clean slab's, of -0.01 eV.", "Si* had the program's warning on its electronic state: unconfirmed state.", "The top has no spin in r²SCAN+rVV10, which would make the slab a stronger magnet. Its energy includes rev-vdW-DF2's change with spin less the clean slab's, of -0.01 eV.", "The top had the program's warning on its electronic state: unconfirmed state."]}, "run_times": ["a search for a fragment's poses with the learned potential PET-MAD (100 atoms): 600 s on 16 vCPUs (Intel Xeon).", "a search for a step's saddles with the learned potential PET-MAD (101 atoms): 1,530 s on 16 vCPUs (AMD EPYC).", "rev-vdW-DF2 search for a saddle and its ends in our DFT code, with the learned potential PET-MAD choosing the steps, 2 runs (101 atoms): 2,297 to 3,123 s each on 16 vCPUs (AMD EPYC).", "rev-vdW-DF2 relaxation of a slab in our DFT code (90 atoms): 360 s on 16 vCPUs (AMD EPYC).", "rev-vdW-DF2 single point on a slab in our DFT code, with a search for lower electronic states, 4 runs (90 to 101 atoms): 38 to 9,352 s each on 16 vCPUs (AMD EPYC, Intel Xeon).", "r²SCAN+rVV10 single point on a slab in our DFT code, with a search for lower electronic states, 2 runs (90 to 101 atoms): 334 to 451 s each on 16 vCPUs (Intel Xeon).", "optB88-vdW single point on a slab in our DFT code, with a search for lower electronic states (90 atoms): 889 s on 16 vCPUs (AMD EPYC).", "RPBE single point on a slab in our DFT code, with a search for lower electronic states (90 atoms): 1,175 s on 16 vCPUs (AMD EPYC).", "searches for saddles and their ends with a learned potential, and not DFT (101 atoms): 19 s on one shared H100.", "rev-vdW-DF2 single point on a slab in our DFT code, with a search for lower electronic states (101 atoms): 1,659 s on 32 vCPUs (Intel Xeon).", "optB88-vdW single point on a slab in our DFT code, with a search for lower electronic states (101 atoms): 1,142 s on 32 vCPUs (Intel Xeon).", "RPBE single point on a slab in our DFT code, with a search for lower electronic states (101 atoms): 1,722 s on 32 vCPUs (Intel Xeon).", "rev-vdW-DF2 force constants of an adsorbate by finite differences in our DFT code, 2 runs (101 atoms): 1,065 to 2,294 s each on 16 vCPUs (AMD EPYC, Intel Xeon)."]}